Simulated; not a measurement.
{"material": "Hf0.5Zr0.5O2 with Gd on 3.12% of the cation sites, Ga on 3.12% of the cation sites and compensating vacancies on 1.56% of the O sites, stress-free", "series": ["Hf0.5Zr0.5O2 with 1 X on cation sites, 1 Ga on cation sites and 1 anion vacancy, in a cell of 32 formula units, stress-free: the element X changes", "Fluorite oxides with 1 Gd on cation sites, 1 Ga on cation sites and 1 anion vacancy, in a cell of 32 formula units, stress-free: the host changes", "Hf0.5Zr0.5O2 with n Gd on cation sites, n Ga on cation sites and n anion vacancies, in a cell of 32 formula units, stress-free: the number n changes"], "method": "Plane-wave PAW DFT in our DFT code, with static nuclei, in a neutral periodic cell of 32 formula units, Hf15Zr15GdGaO63. Structures were searched with the learned potential PET-MAD, which also proposed the steps, and relaxed on r²SCAN+rVV10's forces at the k-point (¼, ¼, ¼). Values in r²SCAN, PBEsol and LDA are each relaxed again in that functional, on its own lattice, and HSE06's are single points on the r²SCAN+rVV10 structures. Energies, gaps and charges are taken on four k-points that include Γ, after a search for lower electronic states, which also tries spin in the main method, and in the others if the gap is narrow. A gap is between the last filled and the first empty level there, a defect's included. The smooth cutoff is centred at 570 eV, or 510 eV in HSE06. The cell's edges are free and its angles held. The polar phase's long axis is a, its polar and spacer layers alternate along b, and its polar axis is c. Space groups are those of the pure oxides. The starting state was tested for a plateau by relaxing its atoms further, towards 0.001 eV/Å, and then its cell if they moved, and any fall of over 0.5 meV per formula unit was kept. The reversed states and any minimum on a route weren't tested so. The cations are in one fixed quasi-random arrangement. The 4f shell of Gd is held in the core. Coordinations are Hoppe's effective ones, with their weighted bond lengths. The dopants' and vacancies' sites aren't searched again in the reversed state, so it can differ in energy. Uniform reversal is a climbing elastic band on which the rows of anions along c are held in step, as is the ions' net shift along a and b. The atoms are otherwise free. A barrier is its top over the starting state. That top wasn't tested for a second unstable direction, so a lower way may lie beside it. The polarisation is half the charge that a reversal moves along c, by Berry phases. Those phases, and the images' and the reversed state's energies, are at (¼, ¼, ¼). The steepest slope is the field along c at which the band's own path would run downhill throughout. Nothing is relaxed in a field, so it only estimates the intrinsic coercive field. Real films switch by nuclei and moving walls, at lower fields. The free path holds no atoms, and its barrier depends on the cell's size. It was searched with PET-MAD, on which its way between the saddles rests. The other methods have only the saddle that is highest in the main one.", "known_errors": ["The checks against measurements give mean differences, for r²SCAN+rVV10 unless another method is named. Our marks were set beforehand. A value's is in brackets, and changes between compositions or stresses have to be within 50% of their size, with 80% going the right way.", "The polarisation by the tetragonal route, against spontaneous ones inferred from Y-doped HfO2 films: 12% off on 3 values (mark 20%). This met our marks.", "That polarisation, against √3 times the remanent one of (111) HfO2 films with Ce, Y or Zr: 2.1 times as large on 5 values (mark 20%); the changes are 46% off; 2 of 2 go the right way. This missed our marks. A remanent value counts only the part of a film that is polar and switches.", "The steepest slope of a uniform reversal's energy against its polarisation, on the route where it's least, against the coercive fields along c of (111) HfO2 films with Ce, Y or Zr: 7.7 times as large on 5 values (mark 50%). This missed our marks. Films switch by nuclei and moving walls.", "Barriers have no measured values. Other dopants weren't checked, nor the effects of vacancies or strain.", "VASP's r²SCAN+rVV10 differs by 4% on 22 barriers (of 74 meV per formula unit on average).", "In undoped crystals, on 24 barriers (of 106 meV per formula unit on average), the differences from the RPA are 5% for r²SCAN+rVV10, 7% for r²SCAN, 5% for PBEsol, 9% for LDA and 12% for HSE06.", "The free path is searched twice, the second time harder, and the lower sound one is kept. ", "Our DFT code warns that the Berry phases' mesh is coarse, but 2×2×4 k-points changed 15 polarisations by 0.3% at most.", "Another quasi-random arrangement of the dopants changed 48 uniform barriers by 11% on average, and 37 meV per formula unit at most."], "starting_state": {"r²SCAN+rVV10": {"a_b_c_A": [5.246, 5.05, 5.079], "volume_per_cation_site_A3": 33.64, "by_element": {"Gd": {"coordination": 6.8, "bond_A": 2.29, "bader_charge_e": 2.21}, "Hf": {"coordination": 6.7, "bond_A": 2.132, "bader_charge_e": 2.73}, "Zr": {"coordination": 6.6, "bond_A": 2.14, "bader_charge_e": 2.68}, "Ga": {"coordination": 4.4, "bond_A": 1.94, "bader_charge_e": 1.99}, "O": {"coordination": 3.4, "bond_A": 2.132, "bader_charge_e": -1.36}}, "mean_anion_shifts_from_fluorite_A": {"tetragonal_along_a": 0.337, "polar_along_c": 0.262, "antipolar_along_c": 0.251}}, "gap_eV": {"r²SCAN+rVV10": 3.99, "HSE06": 5.1}}, "uniform_reversal": {"by the tetragonal structure": {"motion": "The threefold oxygens go back through their fluorite sites, and the same layers end polar.", "barrier_meV_per_formula_unit": {"r²SCAN+rVV10": 38.9, "r²SCAN": 38.6, "PBEsol": 41.8, "HSE06": 36.3}, "polarisation_uC_per_cm2": {"r²SCAN+rVV10": 47.5, "r²SCAN": 45.7, "PBEsol": 48.3, "LDA": 49.6}, "steepest_slope_as_a_field_there_and_back_MV_per_cm": {"r²SCAN+rVV10": [8.8, 5.8], "r²SCAN": [10.4, 5.5], "PBEsol": [9.0, 7.2]}, "reversed_state's_energy_meV_per_formula_unit": {"r²SCAN+rVV10": 21.0, "r²SCAN": 20.3, "PBEsol": 19.7, "LDA": 21.6}, "no_field": "In LDA the band takes another way, or is too irregular for one.", "r²SCAN+rVV10": {"tetragonal_minimum": "yes", "anions'_mean_travel_against_the_cations_A": 0.514, "effective_charge_of_an_anion_over_that_travel_e": -1.97, "images": {"charge_switched_uC_per_cm2": [0.0, 5.9, 12.2, 18.9, 26.4, 34.8, 45.4, 57.4, 66.3, 72.6, 82.0, 89.0, 95.0], "energy_meV_per_formula_unit": [0.0, 4.5, 15.3, 26.3, 30.9, 27.2, 22.7, 28.7, 36.8, 38.9, 33.0, 24.7, 21.0], "largest_force_left_eV_per_A": 0.08}}, "top": {"r²SCAN+rVV10": {"a_b_c_A": [5.218, 5.078, 5.082], "volume_per_cation_site_A3": 33.66, "by_element": {"Gd": {"coordination": 7.3, "bond_A": 2.325, "bader_charge_e": 2.22}, "Hf": {"coordination": 6.4, "bond_A": 2.125, "bader_charge_e": 2.73}, "Zr": {"coordination": 6.3, "bond_A": 2.134, "bader_charge_e": 2.69}, "Ga": {"coordination": 4.1, "bond_A": 1.91, "bader_charge_e": 1.99}, "O": {"coordination": 3.2, "bond_A": 2.127, "bader_charge_e": -1.36}}, "mean_anion_shifts_from_fluorite_A": {"tetragonal_along_a": 0.293, "polar_along_c": -0.123, "antipolar_along_c": -0.095}}, "gap_eV": {"r²SCAN+rVV10": 4.21, "HSE06": 5.34}}}, "with the layers changing roles": {"motion": "The spacer layers turn polar as the polar ones turn into spacers. Halfway is the Pbcn structure, or the tetragonal one where the antipolar shift vanishes.", "barrier_meV_per_formula_unit": {"r²SCAN+rVV10": 41.4, "r²SCAN": 40.5, "PBEsol": 40.2, "LDA": 38.8, "HSE06": 39.0}, "polarisation_uC_per_cm2": {"r²SCAN+rVV10": 48.1, "r²SCAN": 46.2, "PBEsol": 48.7, "LDA": 50.6}, "steepest_slope_as_a_field_there_and_back_MV_per_cm": {"r²SCAN+rVV10": [9.3, 8.2], "r²SCAN": [9.4, 8.3], "PBEsol": [9.4, 8.5], "LDA": [8.3, 8.1]}, "reversed_state's_energy_meV_per_formula_unit": {"r²SCAN+rVV10": 12.2, "r²SCAN": 11.6, "PBEsol": 12.4, "LDA": 14.6}, "antipolar_shift_near_halfway_A": {"r²SCAN+rVV10": 0.03, "r²SCAN": 0.02, "PBEsol": 0.02, "LDA": 0.01}, "r²SCAN+rVV10": {"anions'_mean_travel_against_the_cations_A": 0.523, "effective_charge_of_an_anion_over_that_travel_e": -1.96, "images": {"charge_switched_uC_per_cm2": [0.0, 5.2, 9.4, 12.1, 15.2, 18.4, 22.3, 27.9, 39.4, 58.1, 71.2, 86.8, 96.2], "energy_meV_per_formula_unit": [0.0, 3.6, 10.4, 15.8, 21.7, 27.0, 31.5, 33.6, 28.2, 32.8, 41.4, 23.2, 12.2], "largest_force_left_eV_per_A": 0.07}}, "top": {"r²SCAN+rVV10": {"a_b_c_A": [5.226, 5.072, 5.082], "volume_per_cation_site_A3": 33.67, "by_element": {"Gd": {"coordination": 7.3, "bond_A": 2.325, "bader_charge_e": 2.21}, "Hf": {"coordination": 6.4, "bond_A": 2.124, "bader_charge_e": 2.73}, "Zr": {"coordination": 6.3, "bond_A": 2.136, "bader_charge_e": 2.69}, "Ga": {"coordination": 4.1, "bond_A": 1.914, "bader_charge_e": 1.98}, "O": {"coordination": 3.2, "bond_A": 2.127, "bader_charge_e": -1.36}}, "mean_anion_shifts_from_fluorite_A": {"tetragonal_along_a": 0.294, "polar_along_c": -0.116, "antipolar_along_c": 0.105}}, "gap_eV": {"r²SCAN+rVV10": 4.18, "HSE06": 5.3}}}, "across the cation planes": {"motion": "The threefold oxygens go on through a plane of cations, by the Pbcm structure. That moves charge the opposite way to the other two routes.", "barrier_meV_per_formula_unit": {"r²SCAN+rVV10": 134.3, "r²SCAN": 146.7, "PBEsol": 136.0, "LDA": 132.1, "HSE06": 164.4}, "polarisation_uC_per_cm2": {"r²SCAN+rVV10": 68.0, "r²SCAN": 69.2, "PBEsol": 67.6, "LDA": 67.7}, "steepest_slope_as_a_field_there_and_back_MV_per_cm": {"r²SCAN+rVV10": [15.2, 14.4], "r²SCAN": [15.6, 15.3], "PBEsol": [15.5, 15.1], "LDA": [16.3, 15.7]}, "reversed_state's_energy_meV_per_formula_unit": {"r²SCAN+rVV10": 6.6, "r²SCAN": 6.5, "PBEsol": 5.4, "LDA": 5.7}, "r²SCAN+rVV10": {"anions'_mean_travel_against_the_cations_A": 0.719, "effective_charge_of_an_anion_over_that_travel_e": -2.02, "images": {"charge_switched_uC_per_cm2": [0.0, 7.2, 17.6, 31.3, 49.0, 69.5, 87.5, 104.0, 117.5, 128.3, 136.0], "energy_meV_per_formula_unit": [0.0, 8.2, 38.3, 77.9, 116.4, 134.3, 120.2, 85.1, 45.4, 16.0, 6.6], "largest_force_left_eV_per_A": 0.08}}, "top": {"r²SCAN+rVV10": {"a_b_c_A": [5.273, 4.986, 4.999], "volume_per_cation_site_A3": 32.85, "by_element": {"Gd": {"coordination": 6.8, "bond_A": 2.306, "bader_charge_e": 2.19}, "Hf": {"coordination": 6.2, "bond_A": 2.115, "bader_charge_e": 2.71}, "Zr": {"coordination": 6.2, "bond_A": 2.131, "bader_charge_e": 2.67}, "Ga": {"coordination": 4.7, "bond_A": 1.94, "bader_charge_e": 1.97}, "O": {"coordination": 3.1, "bond_A": 2.108, "bader_charge_e": -1.35}}, "mean_anion_shifts_from_fluorite_A": {"tetragonal_along_a": 0.37, "polar_along_c": 0.619, "antipolar_along_c": 0.617}}, "gap_eV": {"r²SCAN+rVV10": 3.85, "HSE06": 4.96}}}}, "easiest_uniform_route": {"r²SCAN+rVV10": "by the tetragonal structure", "r²SCAN": "by the tetragonal structure or with the layers changing roles (within 2 meV)", "PBEsol": "with the layers changing roles or by the tetragonal structure (within 2 meV)", "HSE06": "by the tetragonal structure"}, "lowest_free_path_found": {"search": "PET-MAD relaxed 14 paths, towards 3 reversed states. The one that was kept, by its r²SCAN+rVV10 top, began as the route with the layers changing roles, taken as a moving front. It has 3 high summits in PET-MAD, of which r²SCAN+rVV10 refined 1.", "barrier_meV_per_formula_unit": {"r²SCAN+rVV10": 32.4, "r²SCAN": 32.5, "PBEsol": 31.3, "LDA": 29.0, "HSE06": 30.6}, "r²SCAN+rVV10": {"barrier_eV_per_cell": 1.04, "barrier_over_the_lowest_uniform_one": 0.83, "rows_of_oxygen_at_the_top": {"under a fifth of the way": 1, "on their way": 6, "over four fifths of the way": 9}}, "top": {"r²SCAN+rVV10": {"a_b_c_A": [5.215, 5.072, 5.087], "volume_per_cation_site_A3": 33.64, "by_element": {"Gd": {"coordination": 7.4, "bond_A": 2.325, "bader_charge_e": 2.21}, "Hf": {"coordination": 6.5, "bond_A": 2.128, "bader_charge_e": 2.73}, "Zr": {"coordination": 6.4, "bond_A": 2.14, "bader_charge_e": 2.69}, "Ga": {"coordination": 4.1, "bond_A": 1.897, "bader_charge_e": 1.98}, "O": {"coordination": 3.2, "bond_A": 2.13, "bader_charge_e": -1.36}}, "mean_anion_shifts_from_fluorite_A": {"tetragonal_along_a": 0.292, "polar_along_c": -0.123, "antipolar_along_c": 0.114}}, "gap_eV": {"r²SCAN+rVV10": 4.3, "HSE06": 5.42}}}, "changes": {"from": "Hf0.5Zr0.5O2, stress-free", "the barrier to uniform reversal by the tetragonal structure, in meV per formula unit": {"r²SCAN+rVV10": -23.3, "r²SCAN": -22.5, "PBEsol": -17.4, "HSE06": -23.1, "methods_agree_on_the_sign": "yes among these, but there is no value in LDA"}, "the barrier to uniform reversal with the layers changing roles, in meV per formula unit": "Not compared, as the two cases' bands pass by different structures halfway.", "the barrier to uniform reversal across the cation planes, in meV per formula unit": {"r²SCAN+rVV10": -13.9, "r²SCAN": -15.1, "PBEsol": -16.4, "LDA": -16.2, "HSE06": -17.1, "methods_agree_on_the_sign": "yes"}, "the barrier on the lowest free path found, in meV per formula unit": {"methods_agree_on_the_sign": "yes", "note": "The two paths lead to different reversed states, by different routes, which the methods can rank differently."}, "the polarisation that reverses by the tetragonal structure, in μC/cm²": {"r²SCAN+rVV10": -6.3, "r²SCAN": -6.3, "PBEsol": -6.2, "LDA": -7.1, "methods_agree_on_the_sign": "yes"}, "the polarisation that reverses across the cation planes, in μC/cm²": {"r²SCAN+rVV10": 0.7, "r²SCAN": 0.7, "PBEsol": 0.6, "LDA": 1.0, "methods_agree_on_the_sign": "yes"}}, "r²SCAN+rVV10_structure_at_the_top_by_the_tetragonal_structure": {"cell_A": [[10.436, 0.0, 0.0], [0.0, 10.156, 0.0], [0.0, 0.0, 10.165]], "fractional_positions": {"Gd": "0.0048 0.0045 0.0200", "Hf": "0.9926 0.0054 0.5263; 0.0075 0.2477 0.7716; 0.9898 0.5092 0.5324; 0.0065 0.7434 0.2799; 0.2495 0.2552 0.5119; 0.2425 0.7418 0.5181; 0.5133 0.2439 0.2763; 0.5158 0.2409 0.7769; 0.4895 0.5049 0.0297; 0.4859 0.4999 0.5273; 0.5076 0.7372 0.2794; 0.7594 0.0046 0.7794; 0.7471 0.2414 0.0315; 0.7414 0.2458 0.5296; 0.7377 0.7460 0.0297", "Zr": "0.9970 0.2419 0.2851; 0.9895 0.5174 0.0137; 0.0083 0.7551 0.7712; 0.2528 0.0056 0.2723; 0.2581 0.0077 0.7690; 0.2677 0.2485 0.0152; 0.2505 0.5021 0.7782; 0.2439 0.7455 0.0284; 0.4963 0.9972 0.0242; 0.4881 0.0003 0.5243; 0.5052 0.7432 0.7749; 0.7588 0.9990 0.2758; 0.7616 0.4996 0.2747; 0.7539 0.5016 0.7766; 0.7393 0.7461 0.5282", "Ga": "0.2562 0.4978 0.2709", "O": "0.1480 0.1547 0.1531; 0.1035 0.1191 0.3997; 0.1461 0.1201 0.6409; 0.1255 0.1412 0.8898; 0.1651 0.3632 0.3575; 0.0917 0.3660 0.6309; 0.1540 0.3900 0.9197; 0.1429 0.5886 0.1539; 0.0954 0.6292 0.4142; 0.1440 0.6188 0.6540; 0.1044 0.6372 0.9027; 0.0958 0.8429 0.1332; 0.1640 0.8629 0.3750; 0.0871 0.8600 0.6205; 0.1602 0.8743 0.8783; 0.4029 0.1402 0.1429; 0.3534 0.1227 0.3961; 0.3978 0.1402 0.6435; 0.3697 0.1267 0.8932; 0.3410 0.3988 0.1370; 0.4160 0.3626 0.3982; 0.3335 0.3942 0.6310; 0.4095 0.3755 0.8862; 0.3982 0.6513 0.1352; 0.3463 0.6134 0.3877; 0.3915 0.6389 0.6397; 0.3540 0.6242 0.8949; 0.3305 0.9063 0.1184; 0.4091 0.8760 0.3788; 0.3331 0.8921 0.6238; 0.4100 0.8810 0.8793; 0.6464 0.1118 0.1464; 0.6052 0.1100 0.3970; 0.6455 0.1155 0.6493; 0.6146 0.1138 0.8989; 0.5976 0.3606 0.1282; 0.6716 0.3498 0.3717; 0.5878 0.3600 0.6290; 0.6672 0.3554 0.8791; 0.6439 0.6097 0.1464; 0.6004 0.6035 0.3957; 0.6411 0.6134 0.6461; 0.6023 0.6121 0.8969; 0.5828 0.8530 0.1291; 0.6626 0.8505 0.3730; 0.5837 0.8575 0.6259; 0.6605 0.8600 0.8790; 0.8880 0.1357 0.1552; 0.8560 0.1346 0.4016; 0.8964 0.1375 0.6474; 0.8597 0.1439 0.8929; 0.8689 0.3817 0.1313; 0.9167 0.3928 0.3849; 0.8359 0.3910 0.6269; 0.9170 0.3983 0.8684; 0.8915 0.6357 0.1492; 0.8497 0.6322 0.3985; 0.8910 0.6383 0.6503; 0.8535 0.6334 0.9028; 0.8332 0.8856 0.1275; 0.9163 0.8926 0.3747; 0.8317 0.8982 0.6190; 0.9054 0.8917 0.8634"}}, "notes_on_the_results": {"doubts": ["In LDA the band by the tetragonal structure settled on another way than in r²SCAN+rVV10, so its top (40.1 meV per formula unit) isn't counted as this route's barrier."]}, "run_times": ["tighter r²SCAN+rVV10 relaxations of the phases in our DFT code, 12 runs (95 atoms): 65 to 198 s each on 8 vCPUs (AMD EPYC, Intel Xeon).", "one route's r²SCAN+rVV10 relaxations and elastic bands in our DFT code, with starts and steps from PET-MAD, 3 runs (95 atoms): 1,093 to 2,211 s each on 8 vCPUs (AMD EPYC, Intel Xeon).", "a search for paths with PET-MAD, and its r²SCAN+rVV10 saddles in our DFT code, 2 runs (95 atoms): 974 to 1,165 s each on 16 vCPUs (AMD EPYC).", "r²SCAN+rVV10 single points in our DFT code, with a search for lower electronic states and Bader charges (95 atoms): 1,652 s on 8 vCPUs (AMD EPYC).", "the phases, bands and saddle relaxed again in r²SCAN, in our DFT code, with steps from PET-MAD (95 atoms): 1,682 s on 8 vCPUs (Intel Xeon).", "tighter r²SCAN relaxations of the phases in our DFT code (95 atoms): 282 s on 8 vCPUs (AMD EPYC).", "r²SCAN single points in our DFT code, with a search for lower electronic states (95 atoms): 631 s on 8 vCPUs (AMD EPYC).", "the phases, bands and saddle relaxed again in PBEsol, in our DFT code, with steps from PET-MAD (95 atoms): 1,264 s on 8 vCPUs (AMD EPYC).", "tighter PBEsol relaxations of the phases in our DFT code (95 atoms): 225 s on 8 vCPUs (Intel Xeon).", "PBEsol single points in our DFT code, with a search for lower electronic states (95 atoms): 410 s on 8 vCPUs (Intel Xeon).", "the phases, bands and saddle relaxed again in LDA, in our DFT code, with steps from PET-MAD (95 atoms): 1,690 s on 8 vCPUs (Intel Xeon).", "tighter LDA relaxations of the phases in our DFT code (95 atoms): 198 s on 8 vCPUs (Intel Xeon).", "LDA single points in our DFT code, with a search for lower electronic states (95 atoms): 1,361 s on 8 vCPUs (Intel Xeon).", "HSE06 single points in our DFT code, with a search for lower electronic states (95 atoms): 2,095 s on 16 vCPUs (AMD EPYC).", "r²SCAN+rVV10 single points in our DFT code, with a search for lower electronic states and Berry phases (95 atoms): 3,228 s on 8 vCPUs (Intel Xeon).", "r²SCAN single points in our DFT code, with a search for lower electronic states and Berry phases (95 atoms): 2,525 s on 8 vCPUs (Intel Xeon).", "PBEsol single points in our DFT code, with a search for lower electronic states and Berry phases (95 atoms): 1,072 s on 8 vCPUs (Intel Xeon).", "LDA single points in our DFT code, with a search for lower electronic states and Berry phases (95 atoms): 3,466 s on 8 vCPUs (Intel Xeon).", "r²SCAN+rVV10 single points in our DFT code, with a search for lower electronic states, 2 runs (95 atoms): 204 to 252 s each on 8 vCPUs (Intel Xeon)."]}